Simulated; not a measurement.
{"formula": "LiUI4Cl2", "space_group": "C2", "property": "orbital make-up of the electronic states", "method": {"name": "r²SCAN+rVV10, with Löwdin's projections of the states", "program": "our DFT code", "known_error": "In our tests on 61 crystals, our DFT code and VASP agreed within 0.05 eV on a centre and 1 point on a share nine times in ten, but another choice of orbitals often changes a share by 10 to 60% of itself, and typically moves a centre by 0.1 eV, or by 0.3 for an early metal's d and 0.7 for a metal's p."}, "notes": ["Our DFT code projects the states on free atoms' orbitals, made orthogonal by Löwdin's method, and our own script averages over energy, so counts and shares are approximate.", "A shell's centre is the mean energy of the middle 80% of its filled states, over all its element's atoms, and its marks are the means around their 10% and 90% points. Its count includes its share of the bonds, so a formally empty shell has one too.", "Energies are from the valence-band top, and states are counted down to −12 eV, or −17 for U 6d, I 5p and Cl 3p. A shell may have gaps between its marks, so its centre is a mean and needn't be a level. Weight in a distant band can pull a mark far out, and the centre too.", "In reality the 5f states of U are much changed by spin–orbit coupling and by correlation, which are left out, so their figures are only a rough guide.", "The shares of the highest filled and the lowest empty state are means over any states that are degenerate with them. Those within 0.3 eV can differ, since a flatter band nearby can outweigh that state.", "The rest of the states lies in shells that aren't named, such as most elements' outer s, or in no orbital, as between the atoms. Most metals' empty p shells aren't projected on, so their neighbours' counts and shares take in part of that weight.", "The d shell of U is wide enough to take in part of the neighbours' states, so its weight in the filled states can be too high.", "These states are calculated without spin–orbit coupling, which would split I 5p.", "The remaining notes are on the crystal's structure and ground state.", "A partly filled 5f shell has several states in r²SCAN, and a calculation can end in one that is up to 0.1 eV per atom above the lowest, with another gap and another ranking of the magnetic orders.", "The ground state's moments on uranium are the spins alone, without the orbital moments that spin–orbit coupling brings. The real moments on uranium, and their order, may be quite different, or they may vanish.", "r²SCAN puts the filled 5f levels of uranium too high and the empty ones too low, so the real gap may be much wider than r²SCAN's, as it was by 1.5 to 2 eV in our tests of three dioxides.", "r²SCAN+rVV10 can choose the wrong magnetic order, or give one to a crystal that really has none."], "caution": "The crystal's structure or ground state is in some doubt; see the notes after the results.", "structure": {"cell": {"a": 6.728, "b": 13.09, "c": 6.842, "beta": 104.86}, "sites": [["Li", "2a", 0, 0, 0], ["U", "2b", 0, 0.1022, 0.5], ["I", "4c", 0.2507, 0.9418, 0.7494], ["I", "4c", 0.2529, 0.2556, 0.7472], ["Cl", "4c", 0.2328, 0.0966, 0.2579]], "relaxed_in": "r²SCAN+rVV10", "starting_structure": "a calculated one, made by putting other elements into a structure from the Materials Project or the Crystallography Open Database and relaxing it with the learned potential PET-OMat"}, "values": {"filled_shells": {"U 6d": {"electrons_per_atom": 2.6, "centre_eV": null, "lower_mark_eV": null, "upper_mark_eV": -1.3}, "U 5f": {"electrons_per_atom": 2.8, "centre_eV": -0.98, "lower_mark_eV": -2.7, "upper_mark_eV": -0.4}, "I 5p": {"electrons_per_atom": 5.1, "centre_eV": -1.41, "lower_mark_eV": -2.7, "upper_mark_eV": -0.5}, "Cl 3p": {"electrons_per_atom": 5.3, "centre_eV": -3.12, "lower_mark_eV": -4.0, "upper_mark_eV": -2.0}}, "shares_within_0.3_eV_of_the_valence_band_top_percent": {"I 5p": 96, "U 5f": 3, "the rest": 1}, "shares_within_0.3_eV_of_the_conduction_band_bottom_percent": {"U 5f": 71, "I 5p": 20, "Cl 3p": 7, "the rest": 2}, "shares_of_the_highest_filled_state_percent": {"I 5p": 97, "U 5f": 1, "U 6d": 1, "the rest": 1}, "shares_of_the_lowest_empty_state_percent": {"U 5f": 69, "I 5p": 25, "Cl 3p": 4, "the rest": 2}}, "ground_state": {"method": "r²SCAN+rVV10", "program": "our DFT code", "energy_above_hull_meV_per_atom": 28, "magnetic_order": "antiferromagnetic"}, "notes_on_the_results": {"notes": ["Part of U 6d lies far down, among the s bands, which pull its lower mark down to −12.9 eV, and can pull its centre too, which comes out at −4.11 eV, so neither is given as a value.", "The remaining notes are on the crystal's structure and ground state.", "The crystal's relaxation moved far from the starting structure."]}, "run_times": {"this_property": ["Our DFT code, r²SCAN+rVV10 single point with density of states (16 atoms, 75 k-points, 500-point k-mesh for the density of states, spin-polarised): 3.4 min on 16 vCPUs (Intel Xeon)."]}}